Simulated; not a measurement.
{"formula": "PdGa", "space_group": "P2_13", "property": "sound speeds, the Debye temperature, and rough estimates of the thermal conductivity", "method": {"name": "Christoffel's equation for sound, starting from the crystal as relaxed in MS2", "program": "VASP 6.6.1", "run_in": "MS2", "by_quantity": ["Debye temperature, longitudinal speed of sound, transverse speed of sound: MS2, from the elastic constants"], "in_general": "The elastic constants, from strained cells in the ground state's own method, give the speeds and the Debye temperature. Cahill's model gives the conductivity of a glass, and Slack's formula a rough one for the crystal, with no scattering calculated and the anharmonicity guessed from Poisson's ratio. In our test on 51 measured crystals, with r²SCAN's elastic constants, Slack's was typically off by a factor of 2.6, either way. The ground state's own program gives the stresses. Our own scripts fit the elastic constants to them, and apply the published formulas."}, "structure": {"cell": {"a": 4.881}, "sites": [["Pd", "4a", 0.3578, 0.3578, 0.3578], ["Ga", "4a", 0.6567, 0.6567, 0.6567]], "relaxed_in": "MS2", "starting_structure": "a measured one from the Crystallography Open Database"}, "values": {"longitudinal_sound_speed_of_a_polycrystal_in_km/s": 4.88, "shear_sound_speed_of_a_polycrystal_in_km/s": 2.47, "Debye_mean_of_the_sound_speeds_in_km/s": 2.77, "highest_sound_speed_in_any_direction_in_km/s": 4.94, "lowest_sound_speed_in_any_direction_in_km/s": 2.41, "acoustic_impedance_of_a_polycrystal_in_MRayl": 49.1, "Debye_temperature_from_the_elastic_constants_in_K": 338, "least_lattice_thermal_conductivity_at_300_K_by_Cahill's_model_in_W/(m_K)": 0.83, "lattice_thermal_conductivity_at_300_K_by_Slack's_formula_in_W/(m_K)": null}, "notes_on_the_results": {"notes": ["Sound, from the elastic constants by VASP's MS2: in a polycrystal 4.88 km/s lengthwise and 2.47 in shear, from a bulk modulus of 157 GPa, a shear modulus of 61.4 GPa and a density of 10.06 g/cm³. Its acoustic impedance is 49.1 MRayl.", "The three waves' speeds in km/s are 4.94, 2.41 and 2.41 along a. Over all directions they range from 2.41 to 4.94.", "Debye temperature: 338 K, from a mean speed of 2.77 km/s, which is over the single crystal's directions and weights the slowest waves most.", "Cahill's model gives 0.83 W/(m K) at 300 K for the conductivity that its lattice would have as a glass, which is roughly the least that it could have.", "In MS2 it is a metal, whose electrons carry and scatter heat, so Slack's estimate is left out."]}, "run_times": {"this_calculation": ["The learned potential PET-OMat, finite-difference Hessian to precondition DFT's relaxation, 2 runs (8 atoms): 11 to 12 s each on 4 vCPUs (AMD EPYC).", "VASP, MS2 relaxation in a fixed cell for the elastic constants, 2 runs (8 atoms, 14×14×14 k-mesh, 4 steps): 51 to 53 min each on 32 vCPUs (AMD EPYC).", "Together these used 56 vCPU-hours."]}}